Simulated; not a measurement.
{"material": "VCoSi on GaP(001)", "family": "metallic compounds on III–V and II–VI semiconductors", "design": {"semiconductor": "GaP", "face": "(001)", "contact": "VCoSi"}, "name": "VCoSi on GaP(001)", "semiconductor": "GaP", "semiconductor_face": "(001)", "contact": "VCoSi", "contact_structure": "relaxed from COD 8102916", "contact_space_group": "Pnma", "spin": "none, so any magnetic order is left out", "terminating_element": null, "segregated_element": null, "method": "Periodic cells of alternating semiconductor and contact, each with two interfaces and its own orientation of the contact, which takes the strain. The learned potential PET-MAD chose each cell's endings and arrangement. Our DFT code then relaxed all but the semiconductor's middle in r²SCAN (PAW, 480 eV). A barrier joins r²SCAN's Fermi level to the bulk's HSE06 band edges through the electrostatic potential in that middle, with spin–orbit coupling in the valence edge. It and the interface energy are means of the cell's two interfaces. The interface energy is against the bulk semiconductor and the strained contact, whose strain energy is the learned potential's, at the chemical potentials given, which are in the middle of any range that is left free, and against the pure element for any added atoms. That with no reservoir has each cell at the potentials that favour it least, of those that the two crystals allow. A relaxation has settled once its forces are under 0.12 eV/Å and the next step promises under 0.03 eV, or once they are under 0.35 eV/Å and two steps have gained under 0.03 eV.", "check_against_measurements": {"summary": "This method failed its comparison with measurements on such contacts. Against 47 published barriers of cleanly laid contacts on III–V crystals, nearly all pure metals and two on an antimony-covered face, it was 0.30 eV off (root mean square), and 0.19 eV too low on average. The difference between two contacts on one crystal was 0.22 eV off, which is worse than the 0.17 eV of predicting none, though the difference between two semiconductors under one metal did beat that. These compounds, the ordered alloys and interface energies are unchecked. So these values are this method's, and aren't known to be a real contact's.", "properties": {}}, "notes": ["every interface is clean and at 0 K; the search lets the outer 3 to 4 Å of each crystal mix, which for a reactive metal can take up most or all of the contact, as that may be only 11 Å thick", "the search is short and can miss the lowest arrangement, and the barriers have no image lowering or band bending", "the k-mesh is shifted to leave out the zone's centre, so states at a band's very edge aren't sampled; a negative barrier means that the Fermi level lies in the band, and its size is rough", "VASP supplied the band edges' small steps from the k-mesh to the true extrema, and the spin–orbit shift"], "caution": "Some of these results are doubtful; see the notes after them.", "electron_barrier_eV": 1.24, "hole_barrier_eV": 0.99, "hse06_band_gap_eV": 2.23, "interface_energy_J_per_m2": 1.33, "interface_energy_with_no_reservoir_J_per_m2": 1.97, "values_are": "means over the cells", "cells_without_a_result": 0, "barrier_standard_error_eV": 0.1, "barrier_standard_error_is": "from the 0.14 eV by which such a contact's cells usually scatter", "chemical_potentials_against_the_elements_eV": {"Ga": -0.53, "P": -0.53, "V": -0.55, "Co": -0.55, "Si": -0.55}, "cells": [{"contact_face": "(100)", "contact_strains_percent": [1.9, -2.0], "area_angstrom2": 118.8, "formula": "Co51Ga65P74Si40V50", "electron_barrier_eV": 1.19, "hole_barrier_eV": 1.04, "interface_energy_J_per_m2": 1.32, "k_mesh": [4, 2, 1], "largest_force_eV_per_angstrom": 0.064, "relaxation_settled": true, "thickest_mixed_layer_angstrom": 0.9, "contact_atoms": 141, "contact_atoms_over_3.6_angstrom_from_the_semiconductors": 75, "structure_from_the_learned_potential": {"lattice_angstrom": [[7.707, 0.0, 0.0], [0.0, 15.415, 0.0], [3.633, -1.656, 37.111]], "species": ["Co", "Co", "Co", "Co", "Co", "Si", "Si", "Si", "Si", "Si", "Si", "Si", "Si", "Si", "Si", "Co", "Co", "Co", "Co", "Co", "V", "V", "V", "V", "V", "V", "V", "V", "V", "V", "Co", "Co", "Co", "Co", "Co", "P", "P", "P", "P", "P", "P", "P", "P", "P", "Ga", "Ga", "Ga", "Ga", "Ga", "Ga", "Ga", "Ga", "Ga", "P", "P", "P", "P", "P", "P", "P", "P", "Ga", "Ga", "Ga", "Ga", "Ga", "Ga", "Ga", "Ga", "P", "P", "P", "P", "P", "P", "P", "P", "Ga", "Ga", "Ga", "Ga", "Ga", "Ga", "Ga", "Ga", "P", "P", "P", "P", "P", "P", "P", "P", "Ga", "Ga", "Ga", "Ga", "Ga", "Ga", "Ga", "Ga", "P", "P", "P", "P", "P", "P", "P", "P", "Ga", "Ga", "Ga", "Ga", "Ga", "Ga", "Ga", "Ga", "P", "P", "P", "P", "P", "P", "P", "P", "Ga", "Ga", "Ga", "Ga", "Ga", "Ga", "Ga", "Ga", "P", "P", "P", "P", "P", "P", "P", "P", "Ga", "Ga", "Ga", "Ga", "Ga", "Ga", "Ga", "Ga", "P", "P", "P", "P", "P", "P", "P", "P", "Ga", "Ga", "Ga", "Ga", "Ga", "Ga", "Ga", "Ga", "Co", "P", "P", "P", "P", "P", "P", "P", "P", "P", "Co", "Co", "Co", "Co", "Co", "V", "V", "V", "V", "V", "V", "V", "V", "V", "V", "Co", "Co", "Co", "Co", "Co", "Si", "Si", "Si", "Si", "Si", "Si", "Si", "Si", "Si", "Si", "Co", "Co", "Co", "Co", "Co", "V", "V", "V", "V", "V", "V", "V", "V", "V", "V", "Co", "Co", "Co", "Co", "Co", "Si", "Si", "Si", "Si", "Si", "Si", "Si", "Si", "Si", "Si", "Co", "Co", "Co", "Co", "Co", "V", "V", "V", "V", "V", "V", "V", "V", "V", "V", "Co", "Co", "Co", "Co", "Co", "Si", "Si", "Si", "Si", "Si", "Si", "Si", "Si", "Si", "Si", "Co", "Co", "Co", "Co", "Co", "V", "V", "V", "V", "V", "V", "V", "V", "V", "V"], "cartesian_positions_angstrom": [[6.567, 14.544, -14.161], [0.39, 11.463, -14.139], [5.013, 2.225, -14.148], [3.472, 5.313, -14.125], [1.926, 8.382, -14.102], [4.652, 15.517, -13.615], [6.16, 12.433, -13.609], [7.713, 9.352, -13.576], [1.544, 6.254, -13.578], [3.092, 3.198, -13.602], [0.819, 15.505, -13.514], [6.907, 3.192, -13.433], [5.396, 6.286, -13.418], [2.319, 12.382, -13.416], [3.812, 9.364, -13.296], [1.15, 2.218, -12.949], [2.741, 14.521, -12.92], [5.755, 8.404, -12.851], [4.249, 11.48, -12.843], [7.324, 5.311, -12.823], [0.35, 13.368, -12.31], [6.56, 0.968, -12.25], [3.394, 7.194, -12.186], [4.899, 4.193, -12.183], [1.814, 10.243, -12.084], [0.418, 7.602, -11.863], [3.523, 1.48, -11.877], [6.653, 10.762, -11.846], [1.999, 4.556, -11.812], [5.146, 13.866, -11.794], [1.224, 0.29, -11.33], [7.346, 3.37, -11.26], [5.834, 6.478, -11.164], [2.714, 12.67, -11.146], [4.344, 9.669, -10.932], [4.704, 11.809, -10.745], [3.164, 14.788, -10.775], [6.269, 8.579, -10.75], [1.523, 2.407, -10.773], [5.402, 2.376, -10.747], [0.627, 11.801, -10.565], [7.09, 14.705, -10.638], [7.669, 5.413, -10.547], [3.799, 5.588, -10.481], [2.272, 8.328, -10.171], [2.652, 10.722, -9.534], [1.865, 5.59, -8.966], [5.846, 13.542, -9.007], [1.844, 13.451, -8.991], [5.709, 5.848, -8.873], [5.416, 9.613, -8.774], [1.853, 1.881, -8.621], [5.64, 1.998, -8.57], [1.931, 7.65, -7.757], [5.889, 11.6, -7.576], [2.091, 11.63, -7.462], [1.826, 15.318, -7.498], [5.665, 15.389, -7.478], [5.73, 7.716, -7.435], [5.773, 3.968, -7.423], [1.926, 3.828, -7.414], [3.988, 11.581, -6.115], [3.764, -0.012, -6.092], [3.849, 3.87, -6.066], [3.765, 7.69, -6.168], [0.075, 11.532, -6.161], [-0.089, -0.006, -6.102], [-0.001, 3.866, -6.069], [0.037, 7.715, -6.205], [3.854, 13.488, -4.769], [3.854, 1.927, -4.769], [3.854, 5.781, -4.769], [3.854, 9.634, -4.769], [0.0, 13.488, -4.769], [0.0, 1.927, -4.769], [0.0, 5.781, -4.769], [0.0, 9.634, -4.769], [5.781, 9.634, -3.406], [5.781, 13.488, -3.406], [5.781, 1.927, -3.406], [5.781, 5.781, -3.406], [1.927, 9.634, -3.406], [1.927, 13.488, -3.406], [1.927, 1.927, -3.406], [1.927, 5.781, -3.406], [5.781, 11.561, -2.044], [5.781, 0.0, -2.044], [5.781, 3.854, -2.044], [5.781, 7.708, -2.044], [1.927, 11.561, -2.044], [1.927, 0.0, -2.044], [1.927, 3.854, -2.044], [1.927, 7.708, -2.044], [0.0, 7.708, -0.681], [0.0, 11.561, -0.681], [0.0, 0.0, -0.681], [0.0, 3.854, -0.681], [3.854, 7.708, -0.681], [3.854, 11.561, -0.681], [3.854, 0.0, -0.681], [3.854, 3.854, -0.681], [0.0, 9.634, 0.681], [0.0, 13.488, 0.681], [0.0, 1.927, 0.681], [0.0, 5.781, 0.681], [3.854, 9.634, 0.681], [3.854, 13.488, 0.681], [3.854, 1.927, 0.681], [3.854, 5.781, 0.681], [1.927, 5.781, 2.044], [1.927, 9.634, 2.044], [1.927, 13.488, 2.044], [1.927, 1.927, 2.044], [5.781, 5.781, 2.044], [5.781, 9.634, 2.044], [5.781, 13.488, 2.044], [5.781, 1.927, 2.044], [1.927, 7.708, 3.406], [1.927, 11.561, 3.406], [1.927, 0.0, 3.406], [1.927, 3.854, 3.406], [5.781, 7.708, 3.406], [5.781, 11.561, 3.406], [5.781, 0.0, 3.406], [5.781, 3.854, 3.406], [3.854, 3.854, 4.769], [3.854, 7.708, 4.769], [3.854, 11.561, 4.769], [3.854, 0.0, 4.769], [7.708, 3.854, 4.769], [7.708, 7.708, 4.769], [7.708, 11.561, 4.769], [7.708, 0.0, 4.769], [3.891, 5.782, 6.185], [3.844, 9.641, 6.133], [3.797, 13.483, 6.108], [3.897, 1.929, 6.097], [7.732, 5.795, 6.172], [7.684, 9.622, 6.212], [7.669, 13.485, 6.101], [7.734, 1.92, 6.084], [1.961, 1.96, 7.392], [5.729, 13.393, 7.416], [5.831, 1.905, 7.432], [1.865, 13.546, 7.456], [1.966, 9.693, 7.545], [1.955, 5.869, 7.556], [5.832, 5.79, 7.584], [5.696, 9.58, 7.594], [5.789, 15.336, 8.695], [1.844, 3.828, 8.779], [1.944, 0.08, 8.808], [1.829, 11.703, 8.874], [5.795, 3.744, 8.897], [5.684, 11.558, 8.896], [2.122, 7.801, 8.992], [5.715, 7.65, 9.068], [0.077, 8.427, 9.89], [3.746, 3.599, 10.096], [7.67, 15.412, 10.091], [3.92, 0.049, 10.1], [3.74, 11.817, 10.267], [7.699, 3.513, 10.337], [7.62, 11.531, 10.345], [3.324, 7.687, 11.173], [5.546, 6.889, 11.189], [6.75, 1.56, 11.696], [0.57, 13.815, 11.709], [4.456, 13.771, 11.794], [5.11, 4.85, 11.84], [2.918, 1.622, 11.857], [2.227, 10.564, 11.859], [1.401, 4.712, 11.944], [7.386, 7.63, 12.071], [5.86, 10.687, 12.046], [0.132, 9.798, 12.086], [4.765, 0.536, 12.348], [3.262, 3.699, 12.39], [6.365, 12.81, 12.396], [1.583, 6.735, 12.532], [0.889, 2.506, 12.969], [5.326, 8.57, 13.019], [3.952, 11.689, 13.0], [2.443, 14.749, 13.001], [6.995, 5.481, 13.09], [7.19, 15.237, 13.332], [5.641, 2.955, 13.369], [1.051, 12.125, 13.368], [3.998, 6.161, 13.412], [2.61, 8.963, 13.44], [4.817, 14.043, 14.009], [3.269, 1.744, 14.022], [1.704, 4.788, 14.12], [0.103, 7.898, 14.152], [6.346, 10.939, 14.117], [0.589, 10.002, 14.556], [5.195, 0.762, 14.577], [6.75, 13.08, 14.6], [3.664, 3.876, 14.626], [2.039, 6.918, 14.71], [1.341, 0.759, 14.726], [2.887, 13.092, 14.77], [7.493, 3.814, 14.811], [5.908, 6.923, 14.843], [4.403, 10.009, 14.829], [7.118, 1.703, 15.294], [0.952, 14.053, 15.293], [2.483, 10.978, 15.332], [5.564, 4.801, 15.353], [3.994, 7.891, 15.37], [1.814, 2.901, 16.018], [3.345, 15.261, 15.993], [0.21, 5.98, 16.066], [6.429, 9.098, 16.039], [4.892, 12.178, 16.017], [4.701, 2.437, 16.339], [6.239, 14.77, 16.327], [3.163, 5.524, 16.384], [1.592, 8.646, 16.381], [0.089, 11.673, 16.343], [7.114, 3.639, 17.03], [0.961, 0.565, 16.983], [5.557, 6.733, 17.062], [4.031, 9.822, 17.051], [2.498, 12.909, 17.004], [6.725, 1.515, 17.527], [0.554, 13.856, 17.521], [5.178, 4.601, 17.565], [3.615, 7.698, 17.577], [2.101, 10.789, 17.557], [1.312, 4.596, 17.802], [2.858, 1.517, 17.784], [7.472, 7.69, 17.81], [5.946, 10.775, 17.795], [4.4, 13.859, 17.778], [4.805, 0.568, 18.285], [6.349, 12.901, 18.286], [3.256, 3.644, 18.304], [1.704, 6.728, 18.319], [0.181, 9.818, 18.31], [0.84, 2.44, 18.995], [2.384, 14.774, 18.986], [7.007, 5.527, 19.015], [5.468, 8.608, 19.01], [3.937, 11.694, 18.998], [5.669, 2.92, 19.308], [7.209, 15.257, 19.284], [4.11, 6.005, 19.322], [2.569, 9.095, 19.322], [1.041, 12.175, 19.299], [1.705, 4.802, 20.019], [3.249, 1.715, 20.001], [0.155, 7.883, 20.027], [6.335, 10.963, 20.008], [4.798, 14.05, 19.991], [5.197, 0.766, 20.504], [6.746, 13.095, 20.498], [3.649, 3.844, 20.52], [2.097, 6.93, 20.534], [0.566, 10.008, 20.53], [7.496, 3.858, 20.768], [1.324, 0.765, 20.745], [5.94, 6.921, 20.774], [4.42, 9.994, 20.758], [2.885, 13.087, 20.743], [7.098, 1.729, 21.276], [0.944, 14.05, 21.264], [5.548, 4.799, 21.298], [4.005, 7.874, 21.297], [2.481, 10.956, 21.272], [1.801, 2.933, 21.957], [3.337, 15.269, 21.925], [0.243, 6.044, 21.988], [6.437, 9.06, 21.976], [4.917, 12.142, 21.922], [4.7, 2.453, 22.284], [6.287, 14.793, 22.245], [3.168, 5.537, 22.297], [1.599, 8.597, 22.323], [0.08, 11.694, 22.279]]}, "structure_relaxed_in_r2scan": {"lattice_angstrom": [[7.707, 0.0, 0.0], [0.0, 15.415, 0.0], [3.586, -1.677, 37.109]], "species": ["Co", "Co", "Co", "Co", "Co", "Si", "Si", "Si", "Si", "Si", "Si", "Si", "Si", "Si", "Si", "Co", "Co", "Co", "Co", "Co", "V", "V", "V", "V", "V", "V", "V", "V", "V", "V", "Co", "Co", "Co", "Co", "Co", "P", "P", "P", "P", "P", "P", "P", "P", "P", "Ga", "Ga", "Ga", "Ga", "Ga", "Ga", "Ga", "Ga", "Ga", "P", "P", "P", "P", "P", "P", "P", "P", "Ga", "Ga", "Ga", "Ga", "Ga", "Ga", "Ga", "Ga", "P", "P", "P", "P", "P", "P", "P", "P", "Ga", "Ga", "Ga", "Ga", "Ga", "Ga", "Ga", "Ga", "P", "P", "P", "P", "P", "P", "P", "P", "Ga", "Ga", "Ga", "Ga", "Ga", "Ga", "Ga", "Ga", "P", "P", "P", "P", "P", "P", "P", "P", "Ga", "Ga", "Ga", "Ga", "Ga", "Ga", "Ga", "Ga", "P", "P", "P", "P", "P", "P", "P", "P", "Ga", "Ga", "Ga", "Ga", "Ga", "Ga", "Ga", "Ga", "P", "P", "P", "P", "P", "P", "P", "P", "Ga", "Ga", "Ga", "Ga", "Ga", "Ga", "Ga", "Ga", "P", "P", "P", "P", "P", "P", "P", "P", "Ga", "Ga", "Ga", "Ga", "Ga", "Ga", "Ga", "Ga", "Co", "P", "P", "P", "P", "P", "P", "P", "P", "P", "Co", "Co", "Co", "Co", "Co", "V", "V", "V", "V", "V", "V", "V", "V", "V", "V", "Co", "Co", "Co", "Co", "Co", "Si", "Si", "Si", "Si", "Si", "Si", "Si", "Si", "Si", "Si", "Co", "Co", "Co", "Co", "Co", "V", "V", "V", "V", "V", "V", "V", "V", "V", "V", "Co", "Co", "Co", "Co", "Co", "Si", "Si", "Si", "Si", "Si", "Si", "Si", "Si", "Si", "Si", "Co", "Co", "Co", "Co", "Co", "V", "V", "V", "V", "V", "V", "V", "V", "V", "V", "Co", "Co", "Co", "Co", "Co", "Si", "Si", "Si", "Si", "Si", "Si", "Si", "Si", "Si", "Si", "Co", "Co", "Co", "Co", "Co", "V", "V", "V", "V", "V", "V", "V", "V", "V", "V"], "cartesian_positions_angstrom": [[6.622, 14.568, -14.13], [0.424, 11.495, -14.126], [5.072, 2.244, -14.129], [3.538, 5.322, -14.104], [1.97, 8.395, -14.115], [4.718, 15.542, -13.57], [6.195, 12.456, -13.598], [7.763, 9.378, -13.589], [1.619, 6.273, -13.55], [3.155, 3.214, -13.573], [0.887, 15.535, -13.503], [6.979, 3.208, -13.448], [5.46, 6.313, -13.413], [2.35, 12.402, -13.405], [3.85, 9.373, -13.314], [1.214, 2.238, -12.92], [2.789, 14.533, -12.887], [5.798, 8.43, -12.846], [4.271, 11.488, -12.852], [7.377, 5.332, -12.837], [0.388, 13.405, -12.294], [6.662, 0.991, -12.202], [3.48, 7.24, -12.157], [4.988, 4.213, -12.158], [1.871, 10.229, -12.079], [0.433, 7.64, -11.881], [3.57, 1.516, -11.835], [6.671, 10.771, -11.857], [2.01, 4.542, -11.786], [5.182, 13.846, -11.734], [1.288, 0.313, -11.305], [7.406, 3.416, -11.291], [5.886, 6.512, -11.157], [2.704, 12.669, -11.113], [4.404, 9.654, -10.962], [4.674, 11.775, -10.759], [3.21, 14.776, -10.74], [6.348, 8.618, -10.724], [1.522, 2.412, -10.709], [5.539, 2.404, -10.734], [0.657, 11.769, -10.596], [7.153, 14.726, -10.592], [7.696, 5.446, -10.558], [3.852, 5.595, -10.495], [2.32, 8.327, -10.184], [2.663, 10.681, -9.551], [1.889, 5.547, -8.921], [5.77, 13.586, -9.004], [1.975, 13.528, -8.893], [5.746, 5.794, -8.851], [5.452, 9.604, -8.753], [2.454, 1.932, -8.589], [4.925, 1.946, -8.568], [1.94, 7.649, -7.777], [5.886, 11.61, -7.579], [2.086, 11.612, -7.486], [1.807, 15.396, -7.484], [5.642, 15.402, -7.491], [5.727, 7.69, -7.433], [5.702, 3.891, -7.471], [1.865, 3.82, -7.376], [3.98, 11.584, -6.119], [3.751, -0.037, -6.107], [3.813, 3.895, -6.082], [3.755, 7.678, -6.175], [0.071, 11.544, -6.16], [-0.111, 0.006, -6.139], [-0.08, 3.85, -6.108], [0.05, 7.706, -6.217], [3.854, 13.488, -4.769], [3.854, 1.927, -4.769], [3.854, 5.781, -4.769], [3.854, 9.634, -4.769], [0.0, 13.488, -4.769], [0.0, 1.927, -4.769], [0.0, 5.781, -4.769], [0.0, 9.634, -4.769], [5.781, 9.634, -3.406], [5.781, 13.488, -3.406], [5.781, 1.927, -3.406], [5.781, 5.781, -3.406], [1.927, 9.634, -3.406], [1.927, 13.488, -3.406], [1.927, 1.927, -3.406], [1.927, 5.781, -3.406], [5.781, 11.561, -2.044], [5.781, 0.0, -2.044], [5.781, 3.854, -2.044], [5.781, 7.708, -2.044], [1.927, 11.561, -2.044], [1.927, 0.0, -2.044], [1.927, 3.854, -2.044], [1.927, 7.708, -2.044], [0.0, 7.708, -0.681], [0.0, 11.561, -0.681], [0.0, 0.0, -0.681], [0.0, 3.854, -0.681], [3.854, 7.708, -0.681], [3.854, 11.561, -0.681], [3.854, 0.0, -0.681], [3.854, 3.854, -0.681], [0.0, 9.634, 0.681], [0.0, 13.488, 0.681], [0.0, 1.927, 0.681], [0.0, 5.781, 0.681], [3.854, 9.634, 0.681], [3.854, 13.488, 0.681], [3.854, 1.927, 0.681], [3.854, 5.781, 0.681], [1.927, 5.781, 2.044], [1.927, 9.634, 2.044], [1.927, 13.488, 2.044], [1.927, 1.927, 2.044], [5.781, 5.781, 2.044], [5.781, 9.634, 2.044], [5.781, 13.488, 2.044], [5.781, 1.927, 2.044], [1.927, 7.708, 3.406], [1.927, 11.561, 3.406], [1.927, 0.0, 3.406], [1.927, 3.854, 3.406], [5.781, 7.708, 3.406], [5.781, 11.561, 3.406], [5.781, 0.0, 3.406], [5.781, 3.854, 3.406], [3.854, 3.854, 4.769], [3.854, 7.708, 4.769], [3.854, 11.561, 4.769], [3.854, 0.0, 4.769], [7.708, 3.854, 4.769], [7.708, 7.708, 4.769], [7.708, 11.561, 4.769], [7.708, 0.0, 4.769], [3.881, 5.78, 6.185], [3.834, 9.646, 6.127], [3.796, 13.486, 6.109], [3.901, 1.93, 6.105], [7.723, 5.793, 6.168], [7.664, 9.623, 6.207], [7.672, 13.488, 6.095], [7.743, 1.922, 6.082], [1.964, 1.964, 7.406], [5.733, 13.404, 7.411], [5.845, 1.916, 7.435], [1.862, 13.539, 7.461], [1.951, 9.686, 7.534], [1.941, 5.882, 7.559], [5.822, 5.799, 7.592], [5.674, 9.574, 7.599], [5.813, 15.348, 8.694], [1.832, 3.839, 8.79], [1.958, 0.074, 8.808], [1.824, 11.694, 8.889], [5.812, 3.75, 8.906], [5.68, 11.57, 8.87], [2.12, 7.806, 8.988], [5.699, 7.66, 9.074], [0.06, 8.418, 9.87], [3.754, 3.606, 10.09], [7.692, 15.396, 10.096], [3.94, 0.027, 10.085], [3.754, 11.853, 10.276], [7.702, 3.526, 10.386], [7.596, 11.498, 10.332], [3.341, 7.653, 11.155], [5.572, 6.855, 11.203], [6.746, 1.538, 11.7], [0.612, 13.838, 11.751], [4.514, 13.79, 11.812], [5.114, 4.824, 11.868], [2.917, 1.594, 11.871], [2.2, 10.562, 11.862], [1.47, 4.725, 11.985], [7.404, 7.615, 12.063], [5.847, 10.696, 12.048], [0.083, 9.772, 12.104], [4.762, 0.53, 12.358], [3.281, 3.661, 12.391], [6.418, 12.811, 12.386], [1.604, 6.741, 12.555], [0.903, 2.498, 12.966], [5.334, 8.566, 13.033], [3.97, 11.719, 12.984], [2.471, 14.755, 13.026], [7.03, 5.492, 13.075], [7.158, 15.23, 13.342], [5.629, 2.911, 13.375], [1.084, 12.09, 13.387], [3.972, 6.195, 13.376], [2.6, 8.942, 13.41], [4.848, 14.022, 14.034], [3.273, 1.747, 14.044], [1.702, 4.777, 14.14], [0.103, 7.895, 14.143], [6.356, 10.928, 14.105], [0.594, 9.982, 14.577], [5.178, 0.742, 14.601], [6.766, 13.058, 14.615], [3.67, 3.884, 14.625], [2.028, 6.91, 14.737], [1.336, 0.755, 14.734], [2.9, 13.09, 14.785], [7.482, 3.807, 14.801], [5.903, 6.918, 14.84], [4.394, 10.002, 14.827], [7.111, 1.695, 15.302], [0.956, 14.047, 15.3], [2.486, 10.984, 15.334], [5.567, 4.796, 15.35], [3.987, 7.888, 15.378], [1.811, 2.904, 16.013], [3.339, 15.253, 16.009], [0.19, 5.964, 16.079], [6.424, 9.096, 16.044], [4.897, 12.163, 16.026], [4.716, 2.442, 16.343], [6.261, 14.766, 16.337], [3.177, 5.522, 16.396], [1.602, 8.646, 16.394], [0.103, 11.662, 16.352], [7.118, 3.628, 17.026], [0.962, 0.557, 16.988], [5.553, 6.729, 17.06], [4.03, 9.816, 17.051], [2.504, 12.901, 17.01], [6.729, 1.509, 17.544], [0.564, 13.85, 17.539], [5.188, 4.599, 17.573], [3.617, 7.695, 17.59], [2.106, 10.786, 17.574], [1.321, 4.593, 17.799], [2.866, 1.518, 17.784], [7.473, 7.689, 17.811], [5.95, 10.77, 17.8], [4.412, 13.856, 17.779], [4.806, 0.562, 18.298], [6.351, 12.895, 18.299], [3.26, 3.64, 18.312], [1.701, 6.724, 18.328], [0.18, 9.813, 18.323], [0.851, 2.438, 19.0], [2.399, 14.771, 18.993], [7.02, 5.524, 19.017], [5.473, 8.608, 19.012], [3.947, 11.696, 19.004], [5.665, 2.913, 19.318], [7.207, 15.249, 19.302], [4.099, 5.997, 19.329], [2.557, 9.086, 19.336], [1.036, 12.172, 19.317], [1.709, 4.795, 20.02], [3.253, 1.711, 20.004], [0.154, 7.882, 20.03], [6.333, 10.963, 20.013], [4.801, 14.049, 19.996], [5.197, 0.759, 20.521], [6.742, 13.091, 20.516], [3.65, 3.835, 20.53], [2.09, 6.92, 20.549], [0.558, 10.009, 20.545], [7.495, 3.849, 20.771], [1.326, 0.76, 20.755], [5.935, 6.913, 20.768], [4.413, 9.994, 20.759], [2.883, 13.082, 20.755], [7.102, 1.727, 21.301], [0.949, 14.049, 21.293], [5.556, 4.793, 21.314], [4.005, 7.877, 21.298], [2.477, 10.957, 21.29], [1.797, 2.938, 21.962], [3.34, 15.257, 21.935], [0.235, 6.031, 21.996], [6.421, 9.057, 21.972], [4.907, 12.138, 21.937], [4.727, 2.453, 22.293], [6.315, 14.794, 22.26], [3.199, 5.53, 22.3], [1.598, 8.599, 22.33], [0.076, 11.706, 22.301]]}}, {"contact_face": "(011)", "contact_strains_percent": [1.1, -2.5], "area_angstrom2": 89.1, "formula": "Co32Ga54P61Si28V32", "electron_barrier_eV": 1.29, "hole_barrier_eV": 0.94, "interface_energy_J_per_m2": 1.34, "k_mesh": [4, 2, 1], "largest_force_eV_per_angstrom": 0.081, "relaxation_settled": true, "thickest_mixed_layer_angstrom": 1.4, "contact_atoms": 92, "contact_atoms_over_3.6_angstrom_from_the_semiconductors": 48, "structure_from_the_learned_potential": {"lattice_angstrom": [[7.707, 0.0, 0.0], [0.0, 11.561, 0.0], [-0.84, -5.219, 38.054]], "species": ["Si", "Si", "Si", "Si", "Si", "Si", "Si", "Co", "Co", "Si", "Co", "Co", "V", "V", "V", "V", "V", "V", "V", "V", "Co", "P", "Co", "Co", "Si", "P", "P", "P", "P", "P", "P", "Ga", "Ga", "Ga", "Ga", "Ga", "Ga", "P", "P", "P", "P", "P", "P", "Ga", "Ga", "Ga", "Ga", "Ga", "Ga", "P", "P", "P", "P", "P", "P", "Ga", "Ga", "Ga", "Ga", "Ga", "Ga", "P", "P", "P", "P", "P", "P", "Ga", "Ga", "Ga", "Ga", "Ga", "Ga", "P", "P", "P", "P", "P", "P", "Ga", "Ga", "Ga", "Ga", "Ga", "Ga", "P", "P", "P", "P", "P", "P", "Ga", "Ga", "Ga", "Ga", "Ga", "Ga", "P", "P", "P", "P", "P", "P", "Ga", "Ga", "Ga", "Ga", "Ga", "Ga", "P", "P", "P", "P", "P", "P", "Ga", "Ga", "Ga", "Ga", "Ga", "Ga", "P", "P", "P", "P", "P", "P", "Ga", "Ga", "Ga", "Ga", "Ga", "Ga", "Co", "P", "P", "P", "P", "P", "Si", "Si", "Si", "P", "Co", "Co", "Co", "Co", "V", "V", "V", "V", "V", "V", "V", "V", "Co", "Co", "Co", "Co", "Si", "Si", "Si", "Si", "Si", "Si", "Si", "Si", "Co", "Co", "Co", "Co", "V", "V", "V", "V", "V", "V", "V", "V", "Co", "Co", "Co", "Co", "Si", "Si", "Si", "Si", "Si", "Si", "Si", "Si", "Co", "Co", "Co", "Co", "V", "V", "V", "V", "V", "V", "V", "V", "Co", "Co", "Co", "Co"], "cartesian_positions_angstrom": [[5.722, 1.866, -16.949], [1.869, 2.079, -16.938], [1.852, 7.864, -16.834], [5.725, 7.665, -16.837], [4.168, 10.553, -16.091], [4.137, 4.833, -16.042], [0.29, 10.671, -16.04], [7.682, 1.315, -15.988], [3.815, 2.632, -15.986], [0.258, 4.963, -15.908], [3.817, 8.37, -15.873], [7.682, 7.145, -15.818], [2.337, 0.409, -15.176], [6.114, 3.47, -15.13], [2.318, 6.193, -15.03], [6.165, 9.308, -14.995], [5.406, 0.673, -14.796], [1.527, 3.248, -14.784], [5.471, 6.428, -14.607], [1.529, 9.047, -14.608], [3.856, 10.029, -13.954], [7.457, 1.957, -13.942], [7.692, 11.377, -13.904], [3.84, 4.168, -13.893], [3.634, 2.011, -13.867], [3.683, 7.806, -13.742], [7.374, 7.725, -13.725], [1.89, 4.85, -13.104], [5.851, 4.69, -13.093], [1.975, 10.893, -13.079], [5.777, 10.706, -13.018], [0.016, 4.067, -11.716], [3.853, 11.327, -11.601], [3.868, 3.98, -11.581], [0.629, 7.7, -11.505], [0.016, 11.437, -11.522], [3.129, 7.701, -11.418], [0.008, 1.988, -10.417], [3.857, 1.885, -10.407], [0.023, 5.831, -10.165], [3.844, 5.815, -10.157], [0.014, 9.571, -10.155], [3.829, 9.549, -10.101], [1.926, 1.929, -8.959], [5.79, 1.935, -8.965], [5.791, 5.828, -8.839], [5.786, 9.591, -8.817], [1.925, 5.759, -8.79], [1.912, 9.651, -8.763], [5.78, 3.84, -7.545], [5.785, 0.026, -7.542], [1.932, 3.806, -7.506], [1.917, 0.051, -7.501], [1.924, 7.7, -7.445], [5.785, 7.704, -7.434], [3.86, 0.015, -6.144], [3.864, 3.844, -6.141], [3.85, 7.708, -6.105], [-0.01, 0.015, -6.137], [-0.005, 3.841, -6.144], [0.007, 7.705, -6.101], [3.854, 1.927, -4.769], [3.854, 5.781, -4.769], [3.854, 9.634, -4.769], [0.0, 1.927, -4.769], [0.0, 5.781, -4.769], [0.0, 9.634, -4.769], [5.781, 9.634, -3.406], [5.781, 1.927, -3.406], [5.781, 5.781, -3.406], [1.927, 9.634, -3.406], [1.927, 1.927, -3.406], [1.927, 5.781, -3.406], [5.781, 0.0, -2.044], [5.781, 3.854, -2.044], [5.781, 7.708, -2.044], [1.927, 0.0, -2.044], [1.927, 3.854, -2.044], [1.927, 7.708, -2.044], [0.0, 7.708, -0.681], [0.0, 0.0, -0.681], [0.0, 3.854, -0.681], [3.854, 7.708, -0.681], [3.854, 0.0, -0.681], [3.854, 3.854, -0.681], [0.0, 9.634, 0.681], [0.0, 1.927, 0.681], [0.0, 5.781, 0.681], [3.854, 9.634, 0.681], [3.854, 1.927, 0.681], [3.854, 5.781, 0.681], [1.927, 5.781, 2.044], [1.927, 9.634, 2.044], [1.927, 1.927, 2.044], [5.781, 5.781, 2.044], [5.781, 9.634, 2.044], [5.781, 1.927, 2.044], [1.927, 7.708, 3.406], [1.927, 0.0, 3.406], [1.927, 3.854, 3.406], [5.781, 7.708, 3.406], [5.781, 0.0, 3.406], [5.781, 3.854, 3.406], [3.854, 3.854, 4.769], [3.854, 7.708, 4.769], [3.854, 0.0, 4.769], [7.708, 3.854, 4.769], [7.708, 7.708, 4.769], [7.708, 0.0, 4.769], [3.826, 5.759, 6.074], [3.824, 9.673, 6.164], [3.856, 1.914, 6.192], [7.709, 5.772, 6.076], [7.695, 9.677, 6.168], [7.768, 1.894, 6.148], [5.76, 5.764, 7.36], [1.916, 5.735, 7.427], [5.848, 1.887, 7.493], [5.756, 9.735, 7.526], [1.904, 9.736, 7.57], [1.933, 1.862, 7.629], [1.817, 7.678, 8.702], [5.686, 7.696, 8.686], [6.039, 3.883, 8.752], [1.877, 3.864, 8.902], [5.797, 0.058, 9.022], [1.966, 0.001, 9.184], [4.015, 3.807, 9.753], [7.579, 7.208, 9.917], [3.743, 7.517, 9.939], [7.576, 4.762, 10.471], [7.669, 0.227, 10.551], [3.982, 0.246, 10.608], [1.967, 3.863, 11.3], [3.841, 5.572, 11.359], [0.071, 2.383, 11.68], [3.843, 2.473, 11.728], [7.594, 8.233, 11.946], [3.734, 8.544, 11.991], [5.952, 11.043, 12.475], [5.917, 5.271, 12.515], [1.804, 5.71, 12.536], [2.103, 11.289, 12.686], [5.817, 3.007, 12.693], [1.886, 1.909, 12.815], [5.705, 8.865, 12.83], [1.812, 7.862, 12.86], [4.171, 0.851, 13.389], [0.343, 9.969, 13.476], [0.31, 4.036, 13.501], [4.163, 6.736, 13.533], [3.353, 3.852, 13.794], [7.208, 6.964, 13.957], [7.262, 1.202, 13.913], [3.366, 9.68, 14.006], [5.739, 4.759, 14.669], [5.763, 10.603, 14.685], [1.893, 6.045, 14.712], [1.903, 0.294, 14.761], [5.373, 2.575, 14.83], [1.554, 2.477, 14.922], [5.381, 8.404, 14.936], [1.514, 8.263, 14.958], [3.85, 5.484, 15.667], [7.699, 5.286, 15.686], [7.71, 11.102, 15.702], [3.888, 11.356, 15.708], [3.494, 1.965, 15.883], [3.466, 7.692, 15.886], [7.306, 3.105, 15.877], [7.314, 8.926, 15.896], [2.029, 4.138, 16.649], [2.058, 9.941, 16.663], [5.881, 6.696, 16.623], [5.902, 0.944, 16.646], [5.037, 3.811, 17.075], [5.004, 9.626, 17.101], [1.164, 1.244, 17.103], [1.147, 7.005, 17.103], [3.574, 6.013, 17.829], [3.584, 0.262, 17.864], [7.431, 4.801, 17.844], [7.423, 10.614, 17.856], [3.194, 2.442, 18.044], [3.182, 8.207, 18.035], [7.047, 2.615, 18.059], [7.032, 8.419, 18.043], [1.671, 5.314, 18.836], [1.662, 11.13, 18.842], [5.522, 5.506, 18.813], [5.527, 11.318, 18.859], [5.136, 1.936, 19.052], [5.132, 7.697, 18.984], [1.278, 3.131, 19.044], [1.278, 8.935, 18.992], [3.694, 4.12, 19.779], [3.682, 9.926, 19.779], [7.547, 6.704, 19.773], [7.543, 0.939, 19.858], [6.69, 3.823, 20.224], [6.707, 9.642, 20.246], [2.826, 1.259, 20.24], [2.838, 7.009, 20.216], [5.242, 6.002, 20.967], [5.246, 0.259, 21.042], [1.375, 4.821, 21.002], [1.346, 10.631, 20.992]]}, "structure_relaxed_in_r2scan": {"lattice_angstrom": [[7.707, 0.0, 0.0], [0.0, 11.561, 0.0], [-0.844, -5.217, 38.091]], "species": ["Si", "Si", "Si", "Si", "Si", "Si", "Si", "Co", "Co", "Si", "Co", "Co", "V", "V", "V", "V", "V", "V", "V", "V", "Co", "P", "Co", "Co", "Si", "P", "P", "P", "P", "P", "P", "Ga", "Ga", "Ga", "Ga", "Ga", "Ga", "P", "P", "P", "P", "P", "P", "Ga", "Ga", "Ga", "Ga", "Ga", "Ga", "P", "P", "P", "P", "P", "P", "Ga", "Ga", "Ga", "Ga", "Ga", "Ga", "P", "P", "P", "P", "P", "P", "Ga", "Ga", "Ga", "Ga", "Ga", "Ga", "P", "P", "P", "P", "P", "P", "Ga", "Ga", "Ga", "Ga", "Ga", "Ga", "P", "P", "P", "P", "P", "P", "Ga", "Ga", "Ga", "Ga", "Ga", "Ga", "P", "P", "P", "P", "P", "P", "Ga", "Ga", "Ga", "Ga", "Ga", "Ga", "P", "P", "P", "P", "P", "P", "Ga", "Ga", "Ga", "Ga", "Ga", "Ga", "P", "P", "P", "P", "P", "P", "Ga", "Ga", "Ga", "Ga", "Ga", "Ga", "Co", "P", "P", "P", "P", "P", "Si", "Si", "Si", "P", "Co", "Co", "Co", "Co", "V", "V", "V", "V", "V", "V", "V", "V", "Co", "Co", "Co", "Co", "Si", "Si", "Si", "Si", "Si", "Si", "Si", "Si", "Co", "Co", "Co", "Co", "V", "V", "V", "V", "V", "V", "V", "V", "Co", "Co", "Co", "Co", "Si", "Si", "Si", "Si", "Si", "Si", "Si", "Si", "Co", "Co", "Co", "Co", "V", "V", "V", "V", "V", "V", "V", "V", "Co", "Co", "Co", "Co"], "cartesian_positions_angstrom": [[5.708, 1.885, -16.978], [1.864, 2.054, -16.975], [1.838, 7.852, -16.876], [5.726, 7.689, -16.867], [4.145, 10.566, -16.096], [4.126, 4.802, -16.06], [0.255, 10.674, -16.062], [7.661, 1.326, -15.997], [3.794, 2.597, -15.985], [0.256, 4.964, -15.937], [3.798, 8.363, -15.894], [7.662, 7.161, -15.808], [2.294, 0.423, -15.162], [6.111, 3.455, -15.136], [2.302, 6.186, -15.053], [6.13, 9.305, -14.976], [5.464, 0.681, -14.811], [1.563, 3.249, -14.821], [5.468, 6.435, -14.643], [1.546, 9.076, -14.66], [3.86, 9.987, -13.969], [7.499, 1.976, -13.949], [7.694, 11.39, -13.912], [3.858, 4.142, -13.905], [3.651, 1.971, -13.855], [3.638, 7.777, -13.776], [7.369, 7.728, -13.719], [1.896, 4.819, -13.091], [5.87, 4.688, -13.121], [1.996, 10.907, -13.09], [5.762, 10.72, -13.01], [0.028, 4.085, -11.688], [3.862, 11.335, -11.591], [3.855, 3.972, -11.586], [0.657, 7.708, -11.51], [0.021, 11.465, -11.532], [3.132, 7.695, -11.419], [0.009, 2.0, -10.398], [3.858, 1.89, -10.39], [0.011, 5.854, -10.15], [3.857, 5.812, -10.162], [0.021, 9.589, -10.167], [3.834, 9.545, -10.107], [1.928, 1.929, -8.956], [5.792, 1.939, -8.96], [5.791, 5.826, -8.83], [5.795, 9.594, -8.833], [1.927, 5.756, -8.801], [1.915, 9.652, -8.77], [5.778, 3.843, -7.535], [5.788, 0.021, -7.544], [1.933, 3.81, -7.504], [1.918, 0.05, -7.498], [1.928, 7.698, -7.451], [5.786, 7.71, -7.436], [3.864, 0.015, -6.151], [3.864, 3.843, -6.144], [3.85, 7.708, -6.11], [-0.011, 0.013, -6.142], [-0.006, 3.84, -6.149], [0.009, 7.704, -6.107], [3.854, 1.927, -4.769], [3.854, 5.781, -4.769], [3.854, 9.634, -4.769], [0.0, 1.927, -4.769], [0.0, 5.781, -4.769], [0.0, 9.634, -4.769], [5.781, 9.634, -3.406], [5.781, 1.927, -3.406], [5.781, 5.781, -3.406], [1.927, 9.634, -3.406], [1.927, 1.927, -3.406], [1.927, 5.781, -3.406], [5.781, 0.0, -2.044], [5.781, 3.854, -2.044], [5.781, 7.708, -2.044], [1.927, 0.0, -2.044], [1.927, 3.854, -2.044], [1.927, 7.708, -2.044], [0.0, 7.708, -0.681], [0.0, 0.0, -0.681], [0.0, 3.854, -0.681], [3.854, 7.708, -0.681], [3.854, 0.0, -0.681], [3.854, 3.854, -0.681], [0.0, 9.634, 0.681], [0.0, 1.927, 0.681], [0.0, 5.781, 0.681], [3.854, 9.634, 0.681], [3.854, 1.927, 0.681], [3.854, 5.781, 0.681], [1.927, 5.781, 2.044], [1.927, 9.634, 2.044], [1.927, 1.927, 2.044], [5.781, 5.781, 2.044], [5.781, 9.634, 2.044], [5.781, 1.927, 2.044], [1.927, 7.708, 3.406], [1.927, 0.0, 3.406], [1.927, 3.854, 3.406], [5.781, 7.708, 3.406], [5.781, 0.0, 3.406], [5.781, 3.854, 3.406], [3.854, 3.854, 4.769], [3.854, 7.708, 4.769], [3.854, 0.0, 4.769], [7.708, 3.854, 4.769], [7.708, 7.708, 4.769], [7.708, 0.0, 4.769], [3.826, 5.759, 6.079], [3.829, 9.671, 6.155], [3.861, 1.918, 6.184], [7.711, 5.771, 6.082], [7.706, 9.674, 6.159], [7.774, 1.898, 6.142], [5.759, 5.751, 7.37], [1.92, 5.724, 7.442], [5.853, 1.893, 7.484], [5.764, 9.729, 7.507], [1.915, 9.738, 7.562], [1.94, 1.859, 7.625], [1.822, 7.689, 8.693], [5.697, 7.702, 8.671], [6.045, 3.869, 8.763], [1.884, 3.846, 8.906], [5.816, 0.054, 8.99], [1.986, -0.004, 9.168], [4.022, 3.765, 9.77], [7.593, 7.21, 9.906], [3.752, 7.517, 9.921], [7.601, 4.778, 10.446], [7.692, 0.258, 10.529], [4.017, 0.275, 10.594], [1.967, 3.889, 11.306], [3.855, 5.585, 11.308], [0.033, 2.37, 11.73], [3.826, 2.488, 11.782], [7.598, 8.243, 11.945], [3.741, 8.527, 11.993], [5.979, 11.07, 12.481], [5.906, 5.28, 12.504], [1.831, 5.707, 12.538], [2.126, 11.249, 12.682], [5.783, 3.01, 12.745], [1.855, 1.866, 12.817], [5.701, 8.898, 12.834], [1.815, 7.84, 12.874], [4.158, 0.857, 13.416], [0.317, 9.968, 13.473], [0.285, 4.045, 13.496], [4.139, 6.748, 13.537], [3.357, 3.83, 13.804], [7.219, 6.971, 13.927], [7.228, 1.229, 13.953], [3.385, 9.659, 14.01], [5.739, 4.768, 14.663], [5.762, 10.592, 14.693], [1.899, 6.048, 14.717], [1.915, 0.271, 14.743], [5.358, 2.588, 14.882], [1.54, 2.467, 14.925], [5.397, 8.384, 14.94], [1.515, 8.269, 14.965], [3.845, 5.477, 15.683], [7.688, 5.304, 15.693], [7.703, 11.11, 15.714], [3.877, 11.333, 15.726], [3.475, 1.935, 15.897], [3.466, 7.688, 15.902], [7.31, 3.131, 15.895], [7.321, 8.929, 15.912], [2.015, 4.135, 16.665], [2.034, 9.944, 16.683], [5.859, 6.692, 16.652], [5.884, 0.943, 16.665], [5.029, 3.81, 17.101], [5.018, 9.618, 17.112], [1.158, 1.248, 17.113], [1.162, 7.01, 17.116], [3.556, 6.031, 17.841], [3.579, 0.265, 17.882], [7.427, 4.798, 17.854], [7.41, 10.6, 17.865], [3.19, 2.44, 18.059], [3.188, 8.224, 18.044], [7.037, 2.61, 18.066], [7.035, 8.407, 18.054], [1.656, 5.318, 18.854], [1.646, 11.146, 18.852], [5.502, 5.5, 18.828], [5.522, 11.315, 18.879], [5.127, 1.921, 19.069], [5.128, 7.683, 19.004], [1.273, 3.142, 19.048], [1.278, 8.954, 19.006], [3.669, 4.128, 19.8], [3.672, 9.936, 19.788], [7.53, 6.698, 19.785], [7.531, 0.934, 19.88], [6.69, 3.83, 20.216], [6.714, 9.641, 20.248], [2.839, 1.258, 20.276], [2.839, 7.012, 20.21], [5.222, 6.02, 20.982], [5.228, 0.278, 21.07], [1.357, 4.81, 21.026], [1.352, 10.616, 20.99]]}}], "notes_on_the_results": {"notes": ["in cells 1 and 2 the two interfaces together are rich in the semiconductor's anions, as the search could choose among a face's endings and add atoms; a real contact with fewer to draw on could have another barrier", "the search could add or remove atoms at the chemical potentials given, as if from a reservoir, and the interface energy includes what that gained; had the two crystals been their only source, with pure elements left over, the same cells would give 1.97 J/m², or less if those elements reacted in turn"]}, "run_times": ["structure search with the learned potential PET-MAD, 3 runs (207 to 287 atoms): 783 to 1,763 s each on 16 vCPUs (AMD EPYC).", "r²SCAN relaxation in our DFT code (280 atoms): 582 s on 60 vCPUs (AMD EPYC).", "r²SCAN single point in our DFT code (280 atoms): 854 s on 60 vCPUs (AMD EPYC).", "r²SCAN relaxation in our DFT code (207 atoms): 396 s on 16 vCPUs (Intel Xeon).", "r²SCAN single point in our DFT code (207 atoms): 244 s on 16 vCPUs (AMD EPYC)."]}